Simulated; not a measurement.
{"fragment": "BN(C(CH3)(NCH(CH3)2))(CH(CH3)2)", "formula": "BC8H17N2", "face": "Cu(111)", "about": "Part of a network of reactions for the thermal atomic layer deposition of Cu on itself. The slab was cut from the crystal at rev-vdW-DF2's lattice (a = 3.608 Å), and is 6.2 Å thick, with its lowest 50% of atoms held. In rev-vdW-DF2's tests of this slab with Cl, CO and an adatom, a finer k-mesh than the energies' moved an energy of adsorption by up to 0.02 eV (1.4%), a wider cell (where the site was the same) by 0.03 eV (2.2%), and more held layers by 0.04 eV (3.0%), where the percentages are of those energies' mean size.", "method": "Plane-wave PAW DFT. rev-vdW-DF2 made the structures and vibrations, from starts that learned potentials proposed, and r²SCAN+rVV10, optB88-vdW and RPBE are single points on those structures. optB88-vdW is close kin to rev-vdW-DF2, so their agreement shows little, and RPBE has no dispersion, so it binds large fragments too weakly. A star marks what is adsorbed. Each fragment is alone in its cell on a clean face, where a film that grows is crowded and rough. Energies are electronic, with no zero-point energy unless they say so. The slab is Cu100, with its lowest 50 atoms held, in a cell of 1.41 nm² by 25 Å, with a dipole correction. Its k-mesh is 2×2 shifted for structures and 3×3 shifted for energies, which are extrapolated from a Gaussian smearing of 0.2 eV. Each energy had a search for lower electronic states. rev-vdW-DF2's also tested for a magnet, and the other methods have spin only where it found one. Free molecules and solids were relaxed in rev-vdW-DF2 too, in cells and meshes of their own, and each method has one cutoff for them and the slab. Atoms count as bonded within 1.22 times the sum of their covalent radii plus 0.1 Å, and hollows of different stacking aren't told apart. Wavenumbers are with the slab held still, so by the reduced mass the stretch of a bond to one of its atoms is too low, by up to about half where that atom is much the lighter.", "search": "The learned potential PET-MAD relaxed 112 starts, which were made by docking it at random sites. It then tried 96 changes to the lowest. Another learned potential relaxed 144 more starts. DFT relaxed 4 of the proposed structures.", "known_errors": ["Against 9 binding energies of H, O and small molecules on Ru, Rh and Ir, derived from measurements, the mean absolute error was 0.33 eV (29% of the mean size) in rev-vdW-DF2, 0.49 (43%) in r²SCAN+rVV10, 0.33 (29%) in optB88-vdW and 0.29 (25%) in RPBE. In rev-vdW-DF2, all of them were too strong. RPBE's error is mostly that of NH₃ and two alkanes, which it binds too weakly or not at all. In rev-vdW-DF2, 7 differences between them of over 0.2 eV (0.61 on average) were 25% off, and 100% had the right sign. So rev-vdW-DF2 missed our pass mark (0.2 eV and 25%, with differences under 50% off and 85% right in sign). Trends between faces are barely tested. No measured case had a halogen, a precursor or a large ligand, or was on Mo or a compound.", "A random 75 early fragments were searched again, about three times as hard and from another seed. In rev-vdW-DF2 that found a state over 0.1 eV lower (3% of a mean formation energy) in 6 of them, by at most 0.8 eV. The larger ones among them had had about 50 to 65 starts on PET-MAD, where later ones have 112."], "first_starts_that_became_something_else_on_PET-MAD": {"cyclo[BC(CH3)(NCH(CH3)2)N(CH(CH3)2)]*": 12, "[CH3][CH]([CH3])[N]1[B]2[N]([CH]([CH3])[CH3])[C]21[CH3]*": 7}, "formation_energy_eV": {"reaction": "BH3(g) + 2 NH3(g) + 8 CH4(g) → BN(C(CH3)(NCH(CH3)2))(CH(CH3)2)* + 12 H2(g)", "rev-vdW-DF2": 4.86, "r²SCAN+rVV10": 5.47, "optB88-vdW": 4.75, "RPBE": 8.24, "range": "3.49 eV, 60% of their mean size (0.72 eV without RPBE)", "signs": "agree"}, "in_rev-vdW-DF2": {"bonded": "B to 4 Cu; N to 1 Cu", "bonds_to_the_slab_Å": {"B1–Cu(s)": [1.97, 1.98, 2.29, 2.42], "N8–Cu(s)": [2.04]}, "own_bonds_Å": {"B1–N2": 1.44, "N2–C3": 1.39, "C3–C4": 1.51, "C3–N8": 1.31, "N8–C9": 1.48, "C9–C11": 1.53, "C9–C15": 1.53, "N2–C19": 1.5, "C19–C21": 1.52, "C19–C25": 1.53}, "bader_charge_e": -0.02, "bader_charges_e": {"B1": 0.69, "N2": -1.43, "C3": 1.0, "C4": 0.02, "N8": -1.1, "C9": 0.32, "C11": 0.01, "C15": 0.02, "C19": 0.33, "C21": 0.01, "C25": 0.02}, "work_function_eV": {"clean": 5.04, "with_it": 3.69}, "d_band_centre_of_the_bonded_atoms_when_clean_eV": -2.45, "largest_move_of_a_slab_atom_Å": 0.47, "wavenumbers_cm-1": "27 39 50 56 69 100 115 138 154 180 191 210 225 227 243 264 308 314 347 394 403 411 425 478 488 514 583 659 768 770 864 897 899 901 927 931 985 1007 1031 1066 1115 1118 1120 1151 1163 1193 1292 1294 1298 1325 1347 1348 1352 1366 1369 1374 1417 1420 1423 1427 1429 1436 1441 1446 1451 1458 1550 2726 2899 2928 2931 2940 2954 2978 2990 2998 3003 3004 3009 3009 3015 3016 3022 3133", "poses_and_their_eV_above_it_on_the_structures_mesh": [["B to 4 Cu; N to 1 Cu", 0.0], ["B to 4 Cu; N to 1 Cu", 0.02], ["B to 4 Cu; N to 1 Cu", 0.12]], "structure_Å": "B1 0.00 0.00 1.36; N2 0.04 -0.17 2.79; C3 0.02 -1.45 3.30; C4 0.08 -1.61 4.80; H5 -0.80 -1.16 5.28; H6 0.98 -1.11 5.20; H7 0.13 -2.66 5.08; N8 -0.06 -2.45 2.45; C9 -0.18 -3.86 2.89; H10 -0.30 -4.40 1.92; C11 1.10 -4.44 3.49; H12 1.02 -5.54 3.50; H13 1.96 -4.18 2.87; H14 1.30 -4.11 4.52; C15 -1.47 -4.17 3.66; H16 -2.33 -3.72 3.15; H17 -1.46 -3.83 4.70; H18 -1.62 -5.27 3.66; C19 0.25 1.01 3.70; H20 -0.03 0.67 4.70; C21 -0.67 2.17 3.35; H22 -0.60 2.93 4.14; H23 -1.72 1.85 3.26; H24 -0.39 2.66 2.40; C25 1.72 1.41 3.71; H26 2.37 0.57 3.97; H27 2.03 1.78 2.72; H28 1.88 2.22 4.44; Cu(s) -0.02 -2.10 0.44; Cu(s) -1.41 -0.01 -0.03; Cu(s) 1.37 -0.01 -0.06; Cu(s) -0.02 2.07 0.11"}, "run_times": ["a search for a fragment's poses with the learned potential PET-MAD (128 atoms): 1,226 s on 16 vCPUs (AMD EPYC).", "relaxations with a learned potential, and not DFT (128 atoms): 38 s on one shared H100.", "rev-vdW-DF2 relaxation of a slab, 5 runs (100 to 128 atoms): 52 to 2,969 s each on 16 vCPUs (AMD EPYC, Intel Xeon).", "rev-vdW-DF2 single point on a slab, with a search for lower electronic states, 3 runs (100 to 128 atoms): 39 to 1,414 s each on 16 vCPUs (AMD EPYC, Intel Xeon).", "r²SCAN+rVV10 single point on a slab, with a search for lower electronic states, 2 runs (100 to 128 atoms): 264 to 286 s each on 16 vCPUs (AMD EPYC).", "optB88-vdW single point on a slab, with a search for lower electronic states, 2 runs (100 to 128 atoms): 194 to 247 s each on 16 vCPUs (Intel Xeon).", "RPBE single point on a slab, with a search for lower electronic states, 2 runs (100 to 128 atoms): 118 to 140 s each on 16 vCPUs (AMD EPYC, Intel Xeon).", "rev-vdW-DF2 force constants of an adsorbate by finite differences in the DFT code, 5 runs (128 atoms): 1,113 to 3,088 s each on 16 vCPUs (AMD EPYC, Intel Xeon)."]}